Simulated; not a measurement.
{"formula": "Sb", "space_group": "R-3m", "property": "relaxed structure and ground state", "method": {"name": "OFR2", "program": "VASP 6.6.1", "in_general": "The crystal is relaxed with density functional theory in VASP, a plane-wave PAW code, using OFR2, a meta-GGA functional that takes the density's Laplacian in place of the orbitals' kinetic energy, with spin. DFT starts from a learned potential's guess (PET-MAD or PET-OMat) where that lies near the starting structure, and from the starting structure too where the guess goes far. A few collinear magnetic orders are tried wherever a moment survives, and the relaxation keeps the starting symmetry unless such an order lowers it. All this is at 0 K, for perfectly ordered crystals, without zero-point energy, spin–orbit coupling, a Hubbard U or long-range dispersion forces. VASP gives the energies, forces and stresses, and our own optimiser moves the atoms and the cell, with the stress corrected for the finite cutoff. In our tests 14 of 17 magnets with up to four atoms gave a result, for 4 to 38 core-hours each, and most larger ones hadn't after three hours on 16 CPUs. Its stress missed its energy's slope by enough to move the volumes of elemental H, Mn and Fe by 4 to 5%, and its forces on Zr were noisy by up to 0.08 eV/Å. Two elements that it doesn't take here converged in it to energies that seem too low by over 0.1 eV per atom, and a compound could do the same."}, "structure": {"cell": {"a": 4.318, "c": 11.189}, "sites": [["Sb", "6c", 0, 0, 0.2337]], "relaxed_in": "OFR2", "starting_structure": "a measured one from the Crystallography Open Database", "before_relaxation": {"space_group": "R-3m", "cell": {"a": 4.308, "c": 11.274}, "sites": [["Sb", "6c", 0, 0, 0.2335]]}}, "values": {"volume_Å3_per_atom": 30.11, "density_g_per_cm3": 6.71, "formation_energy_eV_per_atom": 0.0, "band_gap_eV": 0.0, "magnetic_order": "none"}, "measured": ["Measured at 299 K: a = 4.308 Å and c = 11.274 Å (Schiferl and Barrett, Journal of Applied Crystallography, 1969; COD 9009655). The relaxed volume is 0.3% smaller. In the measured cell, the relaxed fractional coordinates put every atom within 0.01 Å of its measured place."], "notes_on_the_results": {"notes": ["Relaxed Sb: space group R-3m, 2 atoms in the primitive cell, 30.11 Å³ per atom, 6.71 g/cm³", "Neighbours: Sb has 6 Sb (3 at 2.91 and 3 at 3.34 Å) [octahedron, uneven bonds, angles 80 to 96°].", "The strongest bonds, judged by their lengths, form a three-dimensional network, which would be layers without the Sb–Sb bonds of 3.34 Å or more.", "Formation energy: 0.000 eV per atom, from rhombohedral Sb (space group R-3m).", "Magnetism: no moments survive from a start with parallel spins.", "Band gap (OFR2): none, as the valence and conduction bands overlap, by at least 0.30 eV. The density of states at the Fermi level, averaged over about 0.1 eV, is 0.07 per eV per atom."]}, "run_times": {"this_calculation": ["VASP, OFR2 single point (2 atoms, 108 k-points, spin-polarised, light settings): 28 s on 4 vCPUs (Intel Xeon).", "The learned potential PET-OMat, finite-difference Hessian to precondition DFT's relaxation, 2 runs (2 atoms): 10 s each on 4 vCPUs.", "VASP, OFR2 relaxation, 2 runs (2 atoms, 5 steps): 2.4 min (162 k-points) and 3.0 min (7×7×7 k-mesh) on 4 vCPUs (AMD EPYC).", "VASP, OFR2 single point with band energies (2 atoms, 7×7×7 k-mesh, bands at 974 k-points): 6.7 min on 4 vCPUs (AMD EPYC).", "Together these used 52 vCPU-minutes."]}}